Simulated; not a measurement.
{"property": "capture of carriers at a defect's level", "host": "crystalline InGaZnO₄, with Ga and Zn ordered in rows", "formula": "InGaZnO4", "space_group": "P2/m", "defect": "Al on a site of Ga next to a vacancy of Zn", "symbol": "Al_Ga–v_Zn", "level": "(0/-1)", "method": "Every value is calculated by DFT, and not measured, in our plane-wave PAW DFT code. Each is under its method's name: the screened hybrid HSE06; DD-r²SCAN, which is r²SCAN with a share of 1/ε∞ = 0.247 of unscreened exact exchange; the middle-range hybrid HISS; or plain r²SCAN, whose gap is too narrow. The cell has 168 sites, on r²SCAN's lattice, with one mean-value k-point and smooth cutoffs centred on 510 eV (HSE06 and HISS) and 540 eV (DD-r²SCAN and r²SCAN). Each charge's start came from a search of many sites, shapes and spins in r²SCAN and HSE06, on an earlier build. HSE06 relaxed those starts. To find two states that a downhill path joins, one charge's structure is then given the other charge and relaxed. Each method relaxed both states at those spins, and followed each along the line through the minima, with closed shells kept unpolarised. Lower electronic states were searched for at both minima's structures, and not at the other points. The points take a looser SCF tolerance than the default, which moved a test's energy by under 0.2 meV. Where the carrier leaves its orbital on the defect, the difference of the two curves is extended as a straight line. Levels have Kumagai and Oba's correction (Phys. Rev. B 89, 195205), and count from that method's own band edges. The ions beyond the cell are added, as a second vibration that a point charge displaces, to the relaxation energies, Huang–Rhys factors, light, barriers and cross-sections. Cross-sections follow Alkauskas, Yan and Van de Walle (Phys. Rev. B 90, 075202), on each method's anharmonic curves. All take HSE06's electron–phonon coupling with the bands within 26 meV of the edge, uncorrected for the cell's charge, and a point charge's Sommerfeld factor at HSE06's harmonic mean mass. That analysis is by our own code. There is no spin–orbit coupling, dispersion term, vibrational entropy or narrowing of the gap by vibrations.", "lab_check": {"result": "This kind missed most of the marks that were set before it was compared with measurements. Only its levels passed. The figures are HSE06's, mostly for Si, Ge and GaN, and no gate oxide or silicon nitride was checked.", "levels": "Passed in HSE06 and DD-r²SCAN, and missed in the other two. 55 of 57 were found, and missed by 0.13 eV on average (10% of the gap), and by up to 0.67. DD-r²SCAN's missed by 0.13, HISS's by 0.18 and r²SCAN's by 0.28. Differences within a host missed by 0.14 eV, which is 90% of their mean size, though those over 0.2 eV had the right sign in 93% of pairs. The only three in oxides (Ga₂O₃ and ZnO) were all about 0.4 eV too shallow (34 to 71% of their depth). HSE06's gaps of GaN and AlN are 8% too narrow, and the other hybrids' 5 to 16% too wide. Oxides' gaps may be further off.", "relaxation_energies": "Missed. 20 were too large by 0.17 eV on average (53% of the measured mean), as an offset and not a factor, and the other hybrids' were larger still. In GaN about 0.07 eV of that comes from how the measured ones are defined. Changes within a host were good to 28%, and those over 0.1 eV had the right sign in 96% of pairs. Ten phonon energies were 37% too low, largely as they leave out the ions beyond the cell.", "light": "Missed. All 16 energies were too low, by 0.45 eV on average (17%; DD-r²SCAN's missed by 12% and HISS's by 11%) and by up to 1.3 in ZnO, though changes over 0.2 eV within a host all had the right sign. Ten widths in GaN were within 11% on average, but their order was unreliable.", "cross_sections": "Missed badly. 30 of 44 got a value. The 16 that release under three times their relaxation energy were off by a median factor of 10, and by up to 10⁵. The other 14 were off by a median factor of about 6,000, and by up to 10¹⁰ or more, nearly all too low, as were all 7 at attractive centres.", "barriers": "Missed. The cross-sections' own had a value for only 11, which missed by 0.02 eV on average, or as much as their size. Of the 16 classical barriers on the curves, 8 were under 0.1 eV, and the rest were 0.12 to 2.3 eV. So a high barrier or a small cross-section here doesn't show that the real capture is slow."}, "known_error": "A random sample, of 69 levels of 25 defects, was repeated in HSE06 in a cell about twice as large, at one k-point. In gaps over 2 eV the levels moved by 0.3% of the gap on average, the relaxation energies by 1.5% of their mean and the barriers by 5% of theirs. In narrower gaps those were 1.3%, 7% and 27%, the last mostly in a few cases. Cross-sections typically moved under twofold, but at worst by over 10⁵ (in Ge). By the later, fuller set of those repeats, about one in nine distances between the minima, and one in seven Huang–Rhys factors, moved by 10% or more. Searching 26 crossings in all coordinates changed their barriers by about 20% of their mean, and lowered 5 by over 0.1 eV. In a small cell, VASP's HSE06 repeated 172 sums of the two relaxation energies to 0.3% of their mean in the wider gaps, and to 0.5% in the narrower. In one more it ended in another electronic state, and was 55% higher. A barrier that rests on an extended curve is rough. Searching 61 defects again, with three times the random moves, found a lower state at 7 of their 183 stable charges (4%).", "definitions": "Q is the mass-weighted distance along the straight line from the higher charge's minimum (x = 0) to the lower's (x = 1). A charge's relaxation energy is its energy at the other's structure above its own minimum. Its phonon energy is from the cell's curvature along Q about that minimum, and its Huang–Rhys factor counts the phonons in its relaxation. A barrier on the curves is the least classical energy at which the two states meet, with the carrier at its band's edge. Tunnelling or a crossing off the line can make a real activation energy far lower, and a repulsive centre's field adds to it. Marcus's is (released − λ)²/4λ, for the mean relaxation energy λ, where the two are within twofold. A capture is inverted if it releases more than the final charge's relaxation energy. Light's energies are vertical ones, between the level and that band's edge. They're given where they lie in the gap and both charges keep the carrier on the defect, and don't show that it glows. A width is at half height, for a Gaussian. It takes one vibration along the line for all those in the cell, and so is narrower than they would give wherever soft and stiff ones both take part. A cross-section is for direct capture by many phonons alone, into one final structure, and is the coefficient over √(3kT/m), with the density-of-states mass. It leaves out capture through excited or hydrogen-like states, other vibrations, Auger capture and light, so a real one can be far larger. The carrier is taken to be in its band, though many oxides trap holes by themselves. A host's atom between the sites, with an empty site beside it, has sometimes just swung aside by about 1 Å, with its bonds whole. A small v is a vacancy.", "notes_with_values_in_HSE06_unless_they_name_another_method": ["Some of these results are doubtful; see the notes after them."], "band_gap_eV": {"HSE06": 3.02, "DD-r²SCAN": 4.08, "HISS": 4.04, "r²SCAN": 1.79}, "level_above_valence_band_eV": {"HSE06": 0.82, "DD-r²SCAN": 1.46, "HISS": 1.34, "r²SCAN": 0.09}, "distance_between_the_minima_u½Å": {"HSE06": 4.96, "DD-r²SCAN": 5.34, "HISS": 5.5, "r²SCAN": 0.86}, "longest_move_of_an_atom_Å": {"HSE06": 0.28, "DD-r²SCAN": 0.3, "HISS": 0.31, "r²SCAN": 0.05}, "part_of_each_relaxation_energy_from_ions_beyond_the_cell_eV": 0.26, "states": [{"charge": 0, "net_spin_μB": 0, "structure_in_HSE06": "One Al lies on a 5-fold site of Ga, with 5 O at 1.79 to 1.91 Å. A 5-fold site of Zn is empty, 3.22 Å from the Al.", "relaxation_is_a_rough_one_from_an_extended_curve_in": "r²SCAN", "relaxation_energy_eV": {"HSE06": 0.73, "DD-r²SCAN": 1.01, "HISS": 1.15, "r²SCAN": 0.31}, "phonon_energy_meV": {"r²SCAN": 24}, "Huang_Rhys_factor": {"r²SCAN": 5.9}}, {"charge": -1, "net_spin_μB": 1, "structure_in_HSE06": "One Al lies on a 5-fold site of Ga, with 5 O at 1.81 to 1.99 Å. A 5-fold site of Zn is empty, 3.12 Å from the Al.", "relaxation_energy_eV": {"HSE06": 1.14, "DD-r²SCAN": 1.47, "HISS": 1.57, "r²SCAN": 0.34}, "phonon_energy_meV": {"r²SCAN": 30}, "Huang_Rhys_factor": {"r²SCAN": 6.3}}], "electron_capture": {"reaction": "Al_Ga–v_Zn(0) + e⁻ → Al_Ga–v_Zn(-1)", "centre": "neutral", "energy_released_eV": {"HSE06": 2.2, "DD-r²SCAN": 2.62, "HISS": 2.7, "r²SCAN": 1.7}, "Marcus's_barrier_eV": {"HSE06": 0.43, "DD-r²SCAN": 0.39, "HISS": 0.33, "r²SCAN": 1.44}, "emitted_light_eV": {"HSE06": 1.06, "DD-r²SCAN": 1.16, "HISS": 1.13, "r²SCAN": 1.36}, "its_width_at_0_K_eV": {"r²SCAN": 0.34}, "absorbed_light_that_frees_the_carrier_eV": {"HSE06": 2.93, "DD-r²SCAN": 3.64, "HISS": 3.85}}, "hole_capture": {"reaction": "Al_Ga–v_Zn(-1) + h⁺ → Al_Ga–v_Zn(0)", "centre": "attractive", "energy_released_eV": {"HSE06": 0.82, "DD-r²SCAN": 1.46, "HISS": 1.34, "r²SCAN": 0.09}, "barrier_rests_on_an_extended_curve_in": "r²SCAN", "barrier_on_the_curves_eV": {"r²SCAN": 0.04}, "Marcus's_barrier_eV": {"HSE06": 0.0, "DD-r²SCAN": 0.01, "HISS": 0.0, "r²SCAN": 0.04}, "emitted_light_eV": {"HSE06": 0.09, "DD-r²SCAN": 0.44, "HISS": 0.19}, "absorbed_light_that_frees_the_carrier_eV": {"HSE06": 1.96, "DD-r²SCAN": 2.93, "HISS": 2.91, "r²SCAN": 0.43}}, "agreement_between_methods": {"the_level_lies": {"in the gap's lower half": "HSE06, DD-r²SCAN, HISS and r²SCAN"}, "the_electron's_capture_is": {"inverted": "HSE06, DD-r²SCAN, HISS and r²SCAN"}, "the_hole's_capture_is": {"inverted": "HSE06, DD-r²SCAN and HISS", "not inverted": "r²SCAN"}}, "atoms_in_HSE06": {"orbital_that_takes_the_carrier": "By Löwdin's projections at x = 0 and one k-point, which can make like atoms differ, it has 79% on O4 (mostly p) and 6% on O3 (mostly p), and 1% on the half of the atoms that is furthest from the defect.", "bonds_and_near_distances_that_change_most_Å_from_0_to_-1": ["Ga1–O7 1.950 → 2.392", "O4–O7 2.751 → 2.953", "O4–Ga1 2.021 → 1.827", "O6–O7 3.219 → 3.067", "Zn1–O4 2.138 → 1.990", "O3–O4 2.595 → 2.742", "In1–O6 2.219 → 2.091", "In2–O6 2.225 → 2.101", "O6–In3 2.204 → 2.089"], "shortest_distances_between_a_vacancy's_neighbours_Å": ["O–O 2.60 → 2.74 (2.72 in the perfect crystal)", "O–O 2.75 → 2.95 (2.72 in the perfect crystal)", "O–O 3.07 → 3.13 (2.92 in the perfect crystal)", "O–O 3.10 → 3.17 (2.97 in the perfect crystal)", "O–O 3.22 → 3.07 (3.07 in the perfect crystal)", "O–O 3.28 → 3.33 (3.07 in the perfect crystal)"], "columns": "atom | place at x = 0, in Å from the defect's middle | move to x = 1, in Å | moments at x = 0 and 1, in μB | Bader charges likewise", "nearest_atoms": ["Al1 | 0.03 1.03 1.23 | 0.00 -0.14 -0.02 | -0.01 0.00 | 2.57 2.58", "O1 | 1.62 1.85 1.12 | -0.01 -0.06 0.03 | 0.00 0.00 | -1.48 -1.48", "O2 | -1.58 1.89 1.18 | 0.01 -0.05 0.03 | 0.00 0.00 | -1.47 -1.47", "O3 | 0.04 0.99 -0.65 | 0.00 0.04 -0.03 | -0.07 0.00 | -1.38 -1.41", "O4 | 0.10 -0.85 1.18 | -0.01 -0.06 0.08 | -0.77 0.00 | -0.92 -1.45", "O5 | 0.00 0.87 3.13 | 0.00 0.04 0.07 | -0.05 0.00 | -1.42 -1.41", "O6 | -0.06 -1.05 -3.22 | 0.04 -0.01 -0.05 | 0.81 0.03 | -0.77 -1.25", "O7 | 1.74 -1.98 -0.72 | 0.01 0.01 -0.22 | -0.02 0.80 | -1.29 -0.78", "O8 | -1.82 -2.08 -0.89 | -0.04 -0.01 -0.01 | 0.02 0.00 | -1.31 -1.32", "Zn1 | -1.71 -2.00 1.23 | 0.08 0.06 -0.02 | 0.00 0.00 | 1.37 1.37", "Ga1 | 1.76 -2.00 1.23 | -0.16 0.08 0.22 | 0.00 0.01 | 1.99 1.98", "In1 | 1.67 -2.03 -4.20 | -0.08 0.05 -0.03 | 0.01 0.00 | 1.98 1.97", "In2 | -0.04 0.94 -4.23 | 0.01 -0.10 0.04 | 0.01 0.00 | 1.98 1.97", "In3 | -1.75 -2.03 -4.24 | 0.08 0.04 0.07 | 0.01 0.00 | 1.98 1.97", "O9 | 3.33 -1.00 1.06 | -0.13 -0.09 -0.12 | 0.00 0.07 | -1.34 -1.31"]}, "host_crystal": {"primitive_cell_Å": ["6.6346 0.0248 0.0275", "-1.6479 2.8543 0.0000", "1.6985 0.9806 8.6074"], "supercell_matrix": [[-2, -3, 1], [0, 3, -1], [-1, -3, -1]], "nearest_image_Å": 13.2, "means_over_directions_in_r²SCAN": {"optical_permittivity": 4.05, "static_permittivity": 11.9, "mean_longitudinal_optical_phonon_meV": 70}, "masses_of_one_band_and_valley_in_HSE06": {"electron": {"density_of_states": 0.25, "harmonic_mean": 0.25}, "hole": {"density_of_states": 2.1, "harmonic_mean": 1.7}}}, "notes_on_the_results": {"notes_with_values_in_HSE06_unless_they_name_another_method": ["This Al_Ga–v_Zn(0) lies 0.41 eV above the lowest that was found at that charge, and so is metastable. The level between the two charges' lowest states is at 1.23 eV from the valence band's edge.", "Al_Ga–v_Zn(0) is never the lowest charge (a negative U), by at least 0.08 eV: +1 and -2 are equal at 1.21 eV from the valence band's edge.", "Al_Ga–v_Zn(0) has opposed moments, and may be a broken-symmetry stand-in for its true spin state.", "Al_Ga–v_Zn(-1) is never the lowest charge (a negative U), by at least 0.10 eV: +1 and -2 are equal at 1.21 eV from the valence band's edge.", "In HSE06, DD-r²SCAN and HISS the two states didn't keep one localised orbital and their own minima along the line, so there are no curves."]}, "run_times": ["HSE06 relaxation and search for lower electronic states in our DFT code, 4 runs (167 atoms): 27 to 157 s each on one H100.", "HSE06 in our DFT code: both charges' relaxations, the points of both curves, and the searches for lower electronic states (167 atoms): 432 s on one H100.", "HSE06 relaxation of the perfect supercell, and band edges in the primitive cell, in our DFT code (168 atoms): 20 s on one H200.", "HSE06 electron–phonon couplings with the band edges in our DFT code (167 atoms): 118 s on one H100.", "DD-r²SCAN in our DFT code: both charges' relaxations, the points of both curves, and the searches for lower electronic states (167 atoms): 499 s on one H100.", "DD-r²SCAN relaxation of the perfect supercell, and band edges in the primitive cell, in our DFT code (168 atoms): 27 s on one H200.", "HISS in our DFT code: both charges' relaxations, the points of both curves, and the searches for lower electronic states (167 atoms): 542 s on one H100.", "HISS relaxation of the perfect supercell, and band edges in the primitive cell, in our DFT code (168 atoms): 41 s on one H200.", "r²SCAN in our DFT code: both charges' relaxations, the points of both curves, and the searches for lower electronic states (167 atoms): 1,653 s on 32 vCPUs (Intel Xeon 6975P-C).", "r²SCAN relaxation of the perfect supercell, and band edges in the primitive cell, in our DFT code (168 atoms): 18 s on 32 vCPUs (AMD EPYC)."]}